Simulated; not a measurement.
{"formula": "EuCl2", "space_group": "Pnma", "property": "phonon spectrum", "method": {"name": "harmonic phonons by finite displacements in r²SCAN+rVV10", "program": "The DFT code for the forces and phonopy 4.13 for the interpolation, with our own scripts for the force constants and sums", "known_error": "In our tests of r²SCAN on magnetic insulators, mostly with a U, the highest optical frequency at Γ, without any longitudinal shift, was typically 1% from the measured one and at worst 35% (17 crystals), and the entropy, which lacks the spins' part, up to 22% too low (4)."}, "notes": ["The force constants are from frozen waves at 8 distinct wavevectors, on a superlattice that is at least 8 Å across.", "The LO–TO splitting is from Born charges and ε∞ found by perturbation theory with PBEsol+U, on the crystal as relaxed in PBEsol+U, with a U of 8.8 eV on Eu, so the longitudinal modes and the highest frequency are less sure than the rest.", "The optical frequencies at Γ are without the shift of the longitudinal modes.", "On a superlattice under 10 Å across the displacements may be off by 5% or more, since it has few of the long waves on which they rest.", "The sums over the modes are given whether or not the crystal survives to each temperature, and leave out anharmonicity, thermal expansion and the spins' part.", "An instability between the calculated wavevectors could be missed, as could a weak one to a uniform strain.", "The Debye temperature is that of a Debye spectrum with the same mean frequency, and can lie far from the usual one, which rests on the sound waves.", "The dispersion's lines are in the reciprocal axes of the conventional cell, and run from Γ up to the wave that doubles the primitive cell. A point with * is interpolated, which is least sure for the lowest branches, and can make a real mode imaginary. At ζ = 0 the longitudinal modes have their shift for that direction. On a superlattice under 10 Å across, a low mode with * can be off by half or more, as one was in our test of HfVGe.", "Wavevectors q are in the reciprocal axes of the conventional cell.", "The remaining notes are on the crystal's structure and ground state.", "r²SCAN can make the volume of a compound of divalent Eu 5% too small.", "Going by its formulas, the lowest mixture of competing phases holds more trivalent Eu than the crystal does. r²SCAN binds that ion too weakly, and so puts the crystal too low against that mixture, by up to about 30 meV per atom.", "r²SCAN puts europium's filled 4f states too high, so the real gap may be much wider than r²SCAN's.", "r²SCAN+rVV10 can choose the wrong magnetic order, or give one to a crystal that really has none."], "values": {"has_imaginary_modes": false, "highest_frequency_cm-1": 245, "optical_frequencies_at_gamma_cm-1": [41, 50, 52, 58, 61, 76, 78, 91, 116, 116, 122, 131, 132, 133, 133, 135, 139, 143, 145, 149, 171, 178, 180, 191, 193, 201, 204, 213, 216, 218, 218, 227, 227], "highest_longitudinal_frequency_at_gamma_cm-1": 245, "frequencies_at_zone_boundary_cm-1": {"q = (0, 0, 1/2)": [27, 27, 34, 34, 60, 60, 63, 63, 72, 72, 98, 98, 124, 124, 125, 125, 133, 133, 142, 142, 144, 144, 174, 174, 185, 185, 186, 186, 200, 200, 216, 216, 223, 223, 238, 238], "q = (1/2, 0, 0)": [35, 35, 44, 44, 53, 53, 60, 60, 72, 72, 94, 94, 123, 123, 124, 124, 136, 136, 136, 136, 142, 142, 179, 179, 189, 189, 191, 191, 209, 209, 215, 215, 221, 221, 224, 224], "q = (1/2, 1/2, 1/2)": [40, 40, 40, 40, 68, 68, 68, 68, 95, 95, 95, 95, 122, 122, 122, 122, 124, 124, 124, 124, 150, 150, 150, 150, 186, 186, 186, 186, 208, 208, 208, 208, 228, 228, 228, 228], "q = (1/2, 1/2, 0)": [42, 42, 42, 42, 70, 70, 70, 70, 98, 98, 98, 98, 117, 117, 117, 117, 123, 123, 123, 123, 153, 153, 153, 153, 185, 185, 185, 185, 207, 207, 207, 207, 229, 229, 229, 229], "q = (1/2, 0, 1/2)": [46, 46, 51, 51, 52, 52, 55, 55, 85, 85, 86, 86, 118, 118, 128, 128, 132, 132, 134, 134, 144, 144, 168, 168, 190, 190, 190, 190, 207, 207, 215, 215, 227, 227, 228, 228], "q = (0, 1/2, 1/2)": [47, 47, 53, 53, 71, 71, 72, 72, 84, 84, 94, 94, 110, 110, 120, 120, 126, 126, 131, 131, 152, 152, 160, 160, 177, 177, 185, 185, 207, 207, 215, 215, 223, 223, 229, 229], "q = (0, 1/2, 0)": [49, 49, 56, 56, 63, 63, 70, 70, 92, 92, 93, 93, 116, 116, 121, 121, 125, 125, 138, 138, 139, 139, 160, 160, 175, 175, 188, 188, 209, 209, 213, 213, 224, 224, 228, 228]}, "dispersion_cm-1": {"(ζ, 0, 0)": {"ζ = 0": [0, 0, 0, 41, 50, 52, 58, 61, 78, 87, 91, 116, 116, 122, 131, 132, 133, 133, 139, 143, 145, 149, 171, 178, 179, 191, 193, 201, 203, 204, 213, 216, 218, 218, 227, 228], "ζ = 1/4*": [19, 25, 39, 44, 47, 53, 55, 59, 71, 86, 90, 106, 120, 122, 130, 130, 132, 134, 136, 142, 143, 145, 174, 182, 183, 188, 191, 197, 207, 207, 213, 217, 218, 219, 225, 227], "ζ = 1/2": [35, 35, 44, 44, 53, 53, 60, 60, 72, 72, 94, 94, 123, 123, 124, 124, 136, 136, 136, 136, 142, 142, 179, 179, 189, 189, 191, 191, 209, 209, 215, 215, 221, 221, 224, 224]}, "(0, ζ, 0)": {"ζ = 0": [0, 0, 0, 41, 50, 52, 58, 61, 76, 78, 91, 116, 116, 131, 132, 133, 133, 135, 139, 143, 145, 149, 171, 175, 178, 180, 193, 201, 204, 213, 216, 216, 218, 218, 227, 227], "ζ = 1/4*": [30, 38, 46, 49, 54, 69, 70, 76, 76, 80, 85, 105, 114, 118, 122, 127, 130, 131, 137, 145, 148, 149, 155, 161, 176, 183, 193, 193, 207, 214, 214, 217, 221, 221, 224, 229], "ζ = 1/2": [49, 49, 56, 56, 63, 63, 70, 70, 92, 92, 93, 93, 116, 116, 121, 121, 125, 125, 138, 138, 139, 139, 160, 160, 175, 175, 188, 188, 209, 209, 213, 213, 224, 224, 228, 228]}, "(0, 0, ζ)": {"ζ = 0": [0, 0, 0, 41, 52, 58, 59, 61, 76, 78, 91, 116, 122, 125, 131, 132, 133, 133, 135, 139, 145, 149, 171, 175, 178, 180, 191, 193, 201, 204, 213, 218, 218, 227, 227, 245], "ζ = 1/4*": [15, 17, 36, 37, 49, 58, 58, 60, 73, 86, 87, 110, 122, 123, 129, 130, 132, 133, 137, 141, 145, 147, 172, 175, 180, 181, 189, 194, 194, 205, 214, 217, 220, 224, 232, 243], "ζ = 1/2": [27, 27, 34, 34, 60, 60, 63, 63, 72, 72, 98, 98, 124, 124, 125, 125, 133, 133, 142, 142, 144, 144, 174, 174, 185, 185, 186, 186, 200, 200, 216, 216, 223, 223, 238, 238]}}, "density_of_states": {"bin_width_cm-1": 20, "percent_of_modes": [0, 3, 10, 10, 9, 6, 17, 10, 4, 9, 11, 11, 0]}, "mean_frequency_cm-1": 136, "mean_frequency_by_element_cm-1": {"Eu": 81, "Cl": 164}, "debye_temperature_of_the_mean_frequency_K": 261, "widest_gap_cm-1": 0, "zero_point_energy_meV_per_atom": 25.3, "vibrational_free_energy_meV_per_atom": {"50 K": 24, "100 K": 19, "200 K": -5, "298 K": -41, "600 K": -193, "1000 K": -455}, "vibrational_entropy_J_per_K_mol_atoms": {"50 K": 5.9, "100 K": 15.5, "200 K": 29.9, "298 K": 39.2, "600 K": 56.3, "1000 K": 68.9}, "isochoric_heat_capacity_J_per_K_mol_atoms": {"50 K": 9.7, "100 K": 18.0, "200 K": 22.8, "298 K": 23.9, "600 K": 24.7, "1000 K": 24.8}, "isochoric_specific_heat_at_298_K_J_per_g_K": 0.322, "mean_on_site_force_constant_N_per_m": {"Eu": 75, "Cl": 61}, "rms_displacement_along_one_axis_at_298_K_Å": {"Eu": 0.12, "Cl": 0.124}, "rms_displacement_along_one_axis_at_0_K_Å": {"Eu": 0.041, "Cl": 0.059}, "rms_displacement_by_axis_at_298_K_Å": {"Eu": {"a": 0.12, "b": 0.119, "c": 0.121}, "Cl": {"a": 0.121, "b": 0.128, "c": 0.122}}}, "measured": ["Measured: heat capacity 25.07 J/(K·mol of atoms) (298 K, adiabatic calorimetry).", "Measured: heat capacity 75.21 J/(mol K) (298 K, adiabatic calorimetry)."], "structure": {"cell": {"a": 7.447, "b": 4.435, "c": 8.902}, "sites": [["Eu", "4c", 0.2496, 0.25, 0.118], ["Cl", "4c", 0.0248, 0.25, 0.8334], ["Cl", "4c", 0.1435, 0.25, 0.4291]], "relaxed_in": "r²SCAN+rVV10", "starting_structure": "a calculated one from the Materials Project"}, "ground_state": {"method": "r²SCAN+rVV10", "program": "dft", "energy_above_hull_meV_per_atom": 0, "magnetic_order": "ferromagnetic"}, "notes_on_the_results": {"notes": ["The zone's boundary is listed only where a wave doubles the cell. The softest mode there has 75% of its kinetic energy on Eu and 25% on Cl, and moves the atoms mostly along b. Eu moves furthest.", "The spectrum has no gap wider than 6 cm⁻¹.", "The forces are those of its calculated ferromagnetic order at 0 K."]}, "run_times": {"this_property": ["r²SCAN+rVV10 single point, 51 runs (spin-polarised): from 14 s (12 atoms, 96 k-points) to 66 s (24 atoms, 48 k-points) on 16 vCPUs (AMD EPYC), summing to 42 min.", "PBEsol+U single point, 2 runs (12 atoms, spin-polarised): 14 s (45 k-points) and 29 s (144 k-points) on 4 vCPUs (AMD EPYC).", "PBEsol+U relaxation (12 atoms, 45 k-points, spin-polarised, 4 steps): 23 s on 4 vCPUs (AMD EPYC).", "PBEsol+U single point with band energies (12 atoms, 144 k-points, bands at 70 k-points, spin-polarised): 20 s on 16 vCPUs (AMD EPYC).", "PBEsol+U single point with band energies (12 atoms, 144 k-points, bands at 16 k-points, spin-polarised): 33 s on 4 vCPUs (AMD EPYC).", "PBEsol+U DFPT permittivity and Born charges with their ground state (12 atoms, 45 k-points, further k-points of its own for the field's response, spin-polarised): 46 s on 16 vCPUs (AMD EPYC).", "phonopy, phonon spectrum and thermal properties from given force constants (12 atoms): 2 s on 4 vCPUs (AMD EPYC).", "phonopy, phonon density of states from given force constants (12 atoms): 2 s on 4 vCPUs (AMD EPYC).", "phonopy, phonon dispersion from given force constants (12 atoms): 1 s on 4 vCPUs (AMD EPYC).", "Together these used 12 vCPU-hours."]}}